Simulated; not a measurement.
{"conductor": "RhSi (MnP type)", "space_group": "Pnma", "grain_boundary": "asymmetric 90° boundary (1 0 1)/(1 1 -2)", "series": ["Asymmetric high-angle grain boundaries in RhSi (MnP type)"], "method_of_the_energies": "Plane-wave PAW DFT in our DFT code, at 0 K, without vibrations or spin–orbit coupling. The periodic cell has 240 atoms, and two boundaries about 16 Å apart, which an inversion makes alike. r²SCAN relaxed its atoms (to 0.015 eV/Å, on a coarser mesh, and without the program's test for saddles) and its third vector. The energies are single points on a mesh of 20 k-points in the whole zone, in a single layer along the normal, with a Gaussian smearing of 0.15 eV extrapolated to none, and with the search for lower electronic states on. Those in PBEsol and RPBE are on r²SCAN's structures, scaled evenly to each method's own bulk volume. The plane waves fade out smoothly around 450 eV in r²SCAN, 450 eV in PBEsol and 450 eV in RPBE. The boundary's energy is the excess over the perfect crystal, strained as each grain is, on the same k-points in the plane, so that much of their error cancels.", "method_of_the_resistance": "Landauer transmission at zero bias between two semi-infinite perfect crystals, from plane-wave PAW DFT in our DFT code, in r²SCAN, PBEsol and LAK (the meta-GGA of Lebeda, Aschebrock and Kümmel), all on one structure. The junction's potential comes from a slab of 352 atoms, with about 15 Å or more of each crystal, k-points that span 38 Å or more, a Gaussian smearing of 0.1 eV and no search for lower electronic states. Each crystal's potential comes from a bulk run of its own. The plane waves fade out smoothly around 450 eV in r²SCAN, 360 eV in PBEsol and 570 eV in LAK. The conductance per area, G, is averaged over the electrons' energies at 300 K, with the atoms at rest, and is summed over 50 inequivalent k-points in r²SCAN, on a fixed mesh of 12×8. With G₁ and G₂ the perfect crystals' ballistic conductances, the specific resistance is 1/G − (1/G₁ + 1/G₂)/2, a formula that takes the arriving electrons' directions to be randomised. 1 fΩ m² is 10⁻¹⁵ Ω m². The junction is one boundary of the periodic cell, cut midway to the next on each side, and not relaxed again. The program's second, refined self-consistent run was left out.", "structure_found_by": "Learned potentials only proposed the structures. 4 independent searches, and one more from their best, made 9,835 trials on the learned PET-MAD-XS, many with annealing, that varied the grains' slide and the boundary's number of atoms, and exchanged unlike atoms, at the crystal's own composition. The learned PET-MAD ranked the best, and another learned potential annealed the lowest again. r²SCAN relaxed 14 candidates, and this is the lowest that ended soundly, as the relaxation's mesh ranked them. No larger repeat was tried, and the search kept the boundary to a layer about 10 Å thick.", "tests": "These tests began from our usual meshes, which have a single layer of k-points along the normal. We tested one randomly drawn high-angle boundary in each of nine conductors, in r²SCAN. Grains about 1.7 times as thick changed the energy by at most 3%. Outside MoSi2, they changed the resistance by 4% in Cu and by under 2% in the rest. In six, 18 Å of each crystal in place of 11, and a finer sum over k-points, each changed the resistance by under 1%. MoSi2's changed by 7% with a longer slab and by 2% with a finer sum. Searches twice as long, from other seeds, changed the energy by at most 1.9% for eight boundaries in elemental metals and eight in compounds, but two of their resistances by 5 and 9%. For one boundary each in CoAl, RhAl, IrAl, NiSi and NiSi2, 22 Å of each crystal in place of 15 changed the resistance by at most 0.4%, though a crystal's potential had strayed by up to 0.5 eV. On 15 ordered grain boundaries in 11 conductors, 25 Å of each crystal in the slab changed the resistance by at most 0.5%. As a second code, SIESTA with TBtrans repeated 21 of our smaller general boundaries and faults in PBEsol, on the same structures and by the same formula. Of those, 9 had guests, and all were drawn at random. Our DFT code's whole resistance differed from SIESTA's by a median 0.9%, and by at most 19%.", "lab_check": "We found no usable measurement of the resistance of a boundary or fault in such a compound. On elemental metals' clean boundaries this method missed its lab check, as in earlier studies, since real polycrystals resisted up to several times as much. These energies haven't been compared with measurements.", "geometry": {"chosen": "At random, from the boundaries with unlike planes on the two sides that fit a small periodic cell, are turned by over 15° and lie over 10° from a symmetric one. It stands for a general boundary, but isn't a draw from a real film's.", "lower grain": {"plane": "(1 0 1)", "along_x": "[1 -1 -1]"}, "upper grain": {"plane": "(1 1 -2)", "along_x": "[-1 -1 -1]"}, "disorientation_deg": 90, "that_smallest_equivalent_rotation's_axis_from_the_boundary's_normal_deg": 67, "largest_strain_of_either_grain_in_the_plane_percent": 0.79, "r²SCAN_lattice_constants_A": [5.544, 3.09, 6.379]}, "doubts": ["Some of these results are doubtful; see the notes after them."], "energy_J_m2": {"r²SCAN": 0.91, "PBEsol": 0.92, "RPBE": 0.82}, "resistance": {"r²SCAN": {"specific_resistance_fOhm_m2": 6.87, "conductance_per_fOhm_m2": 0.08913, "perfect_crystal's_ballistic_conductance_per_fOhm_m2": {"lower grain": 0.191, "upper grain": 0.288}, "percent_of_channels_reflected": {"lower grain": 53.3, "upper grain": 69.1}, "percent_that_must_reflect_for_want_of_a_channel_at_the_same_wavevector_of_this_cell": {"lower grain": 3.0, "upper grain": 36.0}, "change_in_the_resistance_on_every_other_k_point_percent": 2.1}, "PBEsol": {"specific_resistance_fOhm_m2": 6.75, "conductance_per_fOhm_m2": 0.09018, "perfect_crystal's_ballistic_conductance_per_fOhm_m2": {"lower grain": 0.192, "upper grain": 0.287}, "percent_of_channels_reflected": {"lower grain": 53.1, "upper grain": 68.5}, "percent_that_must_reflect_for_want_of_a_channel_at_the_same_wavevector_of_this_cell": {"lower grain": 4.0, "upper grain": 35.0}, "change_in_the_resistance_on_every_other_k_point_percent": 2.0}, "LAK": {"specific_resistance_fOhm_m2": 7.19, "conductance_per_fOhm_m2": 0.08603, "perfect_crystal's_ballistic_conductance_per_fOhm_m2": {"lower grain": 0.189, "upper grain": 0.278}, "percent_of_channels_reflected": {"lower grain": 54.6, "upper grain": 69.1}, "percent_that_must_reflect_for_want_of_a_channel_at_the_same_wavevector_of_this_cell": {"lower grain": 4.0, "upper grain": 35.0}, "change_in_the_resistance_on_every_other_k_point_percent": 2.1}}, "its_range_across_methods_as_percent_of_their_mean": 6.3, "resistivity_that_one_such_boundary_across_a_line_every_10_nm_would_add_uOhm_cm": {"r²SCAN": 68.7, "PBEsol": 67.5, "LAK": 71.9}, "resistance_over_that_of_a_wall_that_scatters_every_electron_at_random": {"r²SCAN": 1.6, "PBEsol": 1.6, "LAK": 1.6}, "copper_by_the_same_methods": {"of": "the mean of six asymmetric high-angle grain boundaries", "specific_resistance_fOhm_m2": {"r²SCAN": 0.185, "PBEsol": 0.184, "LAK": 0.19}, "this_one's_over_that": {"r²SCAN": 37, "PBEsol": 37, "LAK": 38}}, "another_form_of_this_boundary": {"about": "In r²SCAN, the highest form on which one of the searches ended, as the relaxation's mesh ranked them.", "energy_J_m2": 0.97, "specific_resistance_fOhm_m2": 8.77}, "the_boundary": {"about": "In r²SCAN, against the perfect crystal with as many atoms. An atom is disturbed if its dozen or so nearest neighbours lie, as a root mean square, over 0.24 Å from their places on either side, where one of the wrong element counts as missing.", "repeat's_area_A2": 105.3, "excess_volume_A3_per_A2": 0.12, "disturbed_atoms_per_nm2": 37.0, "thickness_of_their_layer_A": 5.8, "change_in_pairs_within_2.75_A_per_nm2": {"Si–Si": 0.0, "Si–Rh": -7.6, "Rh–Rh": 2.9}, "shortest_distances_A": {"Si–Si": {"here": 2.3, "in_the_bulk": 2.66}, "Si–Rh": {"here": 2.3, "in_the_bulk": 2.41}, "Rh–Rh": {"here": 2.65, "in_the_bulk": 2.84}}, "roomiest_hole's_distance_to_its_atoms_A": {"here": 2.18, "in_the_bulk": 2.03}}, "structure": {"repeat_in_the_plane_A": [[8.9986, 0.0, 0.0], [-4.2659, 11.698, 0.0]], "lower_crystal": {"fills_the_heights_below_A": 0.0, "vectors_A": [[-1.0665, 2.9245, 0.0], [-7.9321, -2.9245, 0.0], [3.4202, 1.2628, 4.1724]], "atoms_A": [["Si", 6.829, 1.69, 2.612], ["Si", 9.035, 4.159, -2.612], ["Si", 6.857, 1.696, -1.079], ["Si", 9.007, 4.153, 1.079], ["Rh", 9.12, 2.533, -0.836], ["Rh", 6.744, 3.316, 0.836], ["Rh", 7.838, 2.058, -3.317], ["Rh", 8.026, 3.791, 3.317]]}, "atoms_between_A": [["Rh", 6.734, 3.339, 0.828], ["Rh", 4.627, 9.147, 0.834], ["Rh", 7.81, 0.4, 0.84], ["Rh", 5.685, 6.233, 0.84], ["Rh", 3.319, 0.401, 0.843], ["Rh", 2.249, 3.343, 0.851], ["Rh", 0.131, 9.146, 0.862], ["Rh", 1.196, 6.234, 0.862], ["Si", 1.075, 1.24, 1.068], ["Si", -0.006, 4.155, 1.085], ["Si", -2.112, 9.999, 1.091], ["Si", -1.053, 7.068, 1.1], ["Si", 4.512, 2.519, 1.541], ["Si", 3.469, 5.425, 1.551], ["Si", 2.409, 8.32, 1.554], ["Si", 1.306, 11.265, 1.58], ["Si", 6.812, 1.7, 2.581], ["Si", 3.638, 10.46, 2.582], ["Si", 5.763, 4.615, 2.618], ["Si", 4.72, 7.54, 2.622], ["Si", 2.322, 0.061, 3.078], ["Si", 1.283, 2.97, 3.096], ["Si", 0.223, 5.862, 3.108], ["Si", -0.871, 8.798, 3.117], ["Rh", 4.581, 0.927, 3.321], ["Rh", 0.092, 0.905, 3.321], ["Rh", 1.406, 9.582, 3.322], ["Rh", -0.982, 3.782, 3.326], ["Rh", -3.111, 9.645, 3.327], ["Rh", 3.535, 3.813, 3.332], ["Rh", -2.02, 6.699, 3.34], ["Rh", 2.492, 6.693, 3.346], ["Rh", -1.002, 10.536, 4.957], ["Rh", 3.544, 10.412, 4.977], ["Rh", 6.756, 1.675, 4.994], ["Rh", 1.172, 4.529, 5.02], ["Rh", 5.656, 4.602, 5.024], ["Rh", 4.646, 7.505, 5.039], ["Rh", 0.153, 7.449, 5.047], ["Rh", 2.236, 1.7, 5.069], ["Si", 1.286, 11.225, 5.12], ["Si", 2.387, 8.321, 5.249], ["Si", 3.421, 5.408, 5.254], ["Si", 4.495, 2.529, 5.274], ["Si", -0.004, 0.898, 5.723], ["Si", -2.113, 6.66, 5.756], ["Si", -1.065, 3.741, 5.761], ["Si", -3.192, 9.607, 5.791], ["Si", -0.856, 8.868, 6.661], ["Si", 0.183, 5.836, 6.799], ["Si", 2.355, 0.052, 6.845], ["Si", 1.336, 2.978, 6.911], ["Si", 5.815, 1.084, 7.053], ["Si", 2.584, 10.134, 7.159], ["Si", 3.727, 7.166, 7.252], ["Si", 4.717, 4.26, 7.313], ["Rh", 4.831, 11.022, 7.403], ["Rh", 0.305, 10.85, 7.415], ["Rh", 2.425, 5.138, 7.447], ["Rh", 7.011, 5.051, 7.454], ["Rh", 5.995, 7.934, 7.571], ["Rh", 8.034, 2.136, 7.596], ["Rh", 1.491, 8.027, 7.629], ["Rh", 3.68, 2.106, 7.639], ["Si", -0.919, 7.877, 8.89], ["Si", 5.782, 2.267, 9.023], ["Rh", 2.486, 11.606, 9.12], ["Rh", 4.566, 5.819, 9.162], ["Rh", 2.234, -0.014, 9.213], ["Rh", 0.138, 5.802, 9.234], ["Si", 0.166, 3.314, 9.356], ["Si", 2.557, 9.129, 9.503], ["Si", -0.001, 0.665, 9.504], ["Si", 2.352, 6.473, 9.604], ["Rh", 0.316, 9.838, 9.861], ["Rh", 2.462, 3.958, 9.885], ["Rh", 4.813, 9.875, 9.921], ["Rh", 6.918, 4.096, 9.93], ["Si", 5.79, 7.712, 10.039], ["Si", 3.431, 1.81, 10.078], ["Si", -1.947, 9.962, 10.852], ["Si", 4.658, 4.125, 10.916], ["Rh", 1.1, 1.942, 11.214], ["Rh", 3.5, 7.785, 11.249], ["Rh", -1.007, 7.792, 11.279], ["Rh", 5.634, 1.953, 11.323], ["Si", 1.475, 11.185, 11.445], ["Si", -0.865, 5.351, 11.521], ["Si", 7.896, 2.693, 11.661], ["Si", 1.249, 8.529, 11.674], ["Rh", 7.993, 0.215, 11.869], ["Rh", 5.843, 6.067, 11.89], ["Rh", 3.478, 0.213, 11.896], ["Rh", 1.377, 6.069, 11.908], ["Si", 2.336, 3.877, 12.221], ["Si", 4.716, 9.74, 12.239], ["Si", 1.219, 0.26, 12.937], ["Si", 3.588, 6.103, 12.972], ["Rh", -2.053, 9.785, 13.292], ["Rh", 2.455, 9.812, 13.298], ["Rh", 0.093, 3.966, 13.312], ["Rh", 4.578, 3.951, 13.323], ["Si", -1.936, 7.326, 13.545], ["Si", 4.686, 1.472, 13.556], ["Si", 0.2, 10.561, 13.713], ["Si", 6.83, 4.705, 13.734], ["Rh", 4.803, 8.04, 13.941], ["Rh", 2.429, 2.202, 13.948], ["Rh", 0.313, 8.083, 13.964], ["Rh", 6.945, 2.233, 13.964], ["Si", 7.927, 0.061, 14.273], ["Si", 1.3, 5.911, 14.302], ["Si", 2.54, 8.125, 15.024], ["Si", 0.17, 2.267, 15.027], ["Rh", 1.161, 0.097, 15.349], ["Rh", 5.67, 0.133, 15.374], ["Rh", 3.528, 5.955, 15.38], ["Rh", -0.964, 5.982, 15.382], ["Si", -2.987, 9.329, 15.585], ["Si", 3.646, 3.484, 15.598], ["Si", 3.412, 0.861, 15.789], ["Si", 5.779, 6.714, 15.802], ["Rh", 3.756, 10.061, 16.005], ["Rh", -0.736, 10.088, 16.007], ["Rh", 1.388, 4.212, 16.013], ["Rh", 5.897, 4.248, 16.038]], "upper_crystal": {"fills_the_heights_above_A": 16.186, "vectors_A": [[-2.3664, -5.849, 0.0], [6.6322, -5.849, 0.0], [-1.0547, 2.0212, 2.0653]], "atoms_A": [["Si", -1.104, 2.669, 11.66], ["Si", 3.639, 3.483, 15.596], ["Si", 2.36, 3.879, 12.222], ["Si", 0.176, 2.273, 15.034], ["Rh", 2.44, 2.197, 13.953], ["Rh", 0.095, 3.955, 13.303], ["Rh", 4.581, 3.937, 13.311], ["Rh", -2.046, 2.215, 13.946]]}}, "notes_on_the_results": {"doubts": ["In r²SCAN, PBEsol and LAK: a crystal has few channels. ", "In PBEsol: a crystal's potential in the slab strays from its bulk's by over 0.15 eV somewhere, so the slab may be too short."]}, "run_times": ["r²SCAN relaxation of the bulk, in our DFT code (8 atoms): 8 s on one H100.", "r²SCAN relaxation of the two strained crystals, in our DFT code (8 atoms): 40 s on one H100.", "search for the boundary's low forms, on the learned potentials PET-MAD-XS and PET-MAD, 5 runs: 5,650 to 5,705 s each on 32 vCPUs (AMD EPYC, Intel Xeon).", "anneals by molecular dynamics, and relaxations with a learned potential, and not DFT, 2 runs (240 to 256 atoms): 569 to 687 s each on one shared H100.", "r²SCAN relaxation of a form of the boundary, in our DFT code, 14 runs (240 to 256 atoms): 142 to 610 s each on 16 vCPUs (AMD EPYC, AMD EPYC 9755, AMD EPYC 9R45, Intel Xeon, Intel Xeon 6975P-C).", "r²SCAN single points of the grains' perfect crystals, in our DFT code, 2 runs (8 atoms): 52 to 151 s each on 16 vCPUs (AMD EPYC, Intel Xeon).", "r²SCAN single point of the bicrystal, in our DFT code, 2 runs (240 atoms): 1,947 to 4,070 s each on 32 vCPUs (AMD EPYC 9755, Intel Xeon).", "PBEsol relaxation of the bulk, in our DFT code (8 atoms): 14 s on one H100.", "PBEsol single point of the bicrystal, in our DFT code (240 atoms): 1,119 s on 32 vCPUs (Intel Xeon).", "PBEsol single points of the grains' perfect crystals, in our DFT code (8 atoms): 92 s on 16 vCPUs (Intel Xeon 6975P-C).", "RPBE relaxation of the bulk, in our DFT code (8 atoms): 15 s on one H100.", "RPBE single point of the bicrystal, in our DFT code (240 atoms): 1,057 s on 32 vCPUs (Intel Xeon).", "RPBE single points of the grains' perfect crystals, in our DFT code (8 atoms): 77 s on 16 vCPUs (AMD EPYC).", "r²SCAN transmission in our DFT code, 2 runs (352 atoms): 202 to 209 s each on one H100.", "PBEsol transmission in our DFT code (352 atoms): 190 s on one H100.", "LAK transmission in our DFT code (352 atoms): 298 s on one H100."]}